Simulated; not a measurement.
{"formula": "Ca4ZnO5", "space_group": "I4", "property": "band gap under pressure", "method": {"name": "r²SCAN, from cells of slightly less and more volume with the shape and atoms relaxed, at 0 K", "program": "dft", "known_error": "In our tests of r²SCAN on nine mostly stiff crystals without moments, the gap's dE/d ln V was on average 1.0 eV from the measured one and its dE/dP 7 meV per GPa, though a soft crystal's error per GPa can be many times that."}, "notes": ["The remaining notes are on the crystal's structure and ground state.", "The gap in r²SCAN is typically 20 to 30% too narrow, by our tests."], "structure": {"cell": {"a": 7.385, "c": 4.776}, "sites": [["Ca", "8c", 0.1011, 0.2965, 0], ["Zn", "2a", 0, 0, 0.4659], ["O", "2a", 0, 0, 0.0358], ["O", "8c", 0.0942, 0.2891, 0.5036]], "relaxed_in": "r²SCAN", "starting_structure": "a calculated one from the Alexandria database"}, "values": {"gap_slope_with_pressure_meV_per_GPa": 44.7, "gap_slope_with_log_volume_eV": -5.17, "least_direct_gap_slope_with_log_volume_eV": -6.83, "hydrostatic_bulk_modulus_GPa": 116}, "ground_state": {"method": "r²SCAN", "program": "dft", "energy_above_hull_meV_per_atom": 61, "band_gap_eV": 3.88, "magnetic_order": "none"}, "notes_on_the_results": {"notes": ["With 2% less and more volume (steps of 0.02 in ln V), and the shape and atoms relaxed, the pressure changes by +2.42 and −2.21 GPa, which is a bulk modulus of 116 GPa. Each 1% of volume changes a by 0.29% and c by 0.43%.", "The r²SCAN gap changes by +105 meV when squeezed and by −102 meV when stretched, so dE/d ln V is −5.17 eV and dE/dP is 44.7 meV per GPa.", "The least direct gap changes by +139 meV when squeezed and by −134 meV when stretched, so its dE/d ln V is −6.83 eV and its dE/dP is 59.1 meV per GPa."]}, "run_times": {"this_property": ["r²SCAN relaxation in a fixed cell, 5 runs (10 atoms, 320 k-points): from 8 s (4 steps) to 22 s (3 steps) on 16 vCPUs, summing to 60 s.", "r²SCAN single point with band energies, 3 runs (10 atoms, 81 k-points, bands at 38 k-points): 13 to 14 s each on 4 vCPUs (AMD EPYC), summing to 40 s.", "Together these used 19 vCPU-minutes."]}}